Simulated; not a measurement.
{"formula": "CaSe", "space_group": "Fm-3m", "property": "the gap in a hybrid that is tuned to an exact condition in this crystal", "method": {"name": "an optimally tuned hybrid, starting from the crystal as relaxed in r²SCAN+rVV10", "program": "Our DFT code; Quantum ESPRESSO 7.5 and the patched development version 8.0dev_s227 for the tuning; Wannier90 4.0.3", "run_in": "an optimally tuned hybrid with spin–orbit coupling", "in_general": "It is a PBE-based variant of Wing et al.'s hybrid (arXiv:2012.03278). Exact exchange has a share 1/ε∞ at long range. At short range it is tuned until removing an electron from a valence Wannier function costs its level's depth. Elements beyond Ni bring spin–orbit coupling. On 16 simple solids' measured cells, ours missed measured gaps by 0.13 eV on average, 0.4 at worst, allowing for omitted zero-point motion. Quantum ESPRESSO gives the energies, Wannier90 the function, pydefect the images' term and our DFT code the bands. Our own scripts find the share and the function's level and spread, and take spin–orbit coupling and off-mesh edges from a simpler hybrid.", "caveats": ["With r²SCAN's permittivity in place of a hybrid's, this version's gaps lay 0.1 eV under the published method's on average in 16 solids, and 0.3 eV under at most."]}, "notes": ["The crystal as relaxed in r²SCAN+rVV10 was calculated, with no atom moved, in a hybrid based on PBE whose share of exact exchange changes smoothly with the distance between electrons, from one value to another, and is half-way at 1.3 Å. That distance, set by a range parameter of 0.2 per bohr, is held fixed. Quantum ESPRESSO and Wannier90 tuned the share, and our DFT code gave the bands.", "The share at short range was tuned on a Wannier function of the topmost isolated valence bands (3 per formula unit), the one whose mean level was highest in a first trial. Its centre is at Se, and its spread is 2.37 Å²."], "values": {"band_gap_by_the_optimally_tuned_hybrid_in_eV": 3.65, "excess_of_the_least_direct_gap_over_the_band_gap_by_the_optimally_tuned_hybrid_in_eV": 1.12, "tuned_share_of_exact_exchange_at_short_range_in_%": 39.6, "spread_of_the_Wannier_function_that_it's_tuned_on_in_Å²": 2.37}, "structure": {"cell": {"a": 5.909}, "sites": [["Ca", "4a", 0, 0, 0], ["Se", "4b", 0.5, 0.5, 0.5]], "relaxed_in": "r²SCAN+rVV10", "starting_structure": "a measured one from the Crystallography Open Database"}, "notes_on_the_results": {"notes": ["At long range the share is 19.6%, the inverse of the electronic permittivity, which by perturbation theory in r²SCAN is 5.11.", "In exact theory, taking an electron out of the highest filled level costs just that level's depth. A solid's bands are too spread out to show whether a hybrid obeys this, so it is asked of the function. In a cell of 32 atoms, with 0.43 eV added for the hole's periodic images, taking the electron out cost 0.21 eV more than the depth at a share of 28%, and 0.03 eV more than the depth at a share of 38%. A straight line through those gives the tuned share, 39.6%. An error of a tenth in the images' term would move that by 2.4 points.", "Band gap in the tuned hybrid, with spin–orbit coupling: 3.65 eV, indirect, from Γ to X. The least direct gap is 4.77 eV, at X. Without the coupling the band gap is 3.80 eV."]}, "run_times": {"this_calculation": ["Our DFT code, r²SCAN DFPT permittivity and Born charges with their ground state (2 atoms, 6×6×6 k-mesh, 6×6×6 k-mesh for the field's response in a reduced basis): 18 s on 4 vCPUs (Intel Xeon 6975P-C).", "pydefect, image-charge correction: 1 s on 4 vCPUs (AMD EPYC).", "Our DFT code, PBE-based global hybrid single point (2 atoms, 6×6×6 k-mesh): 9 s on 16 vCPUs (Intel Xeon).", "Our DFT code, range-separated hybrid single point (2 atoms, 6×6×6 k-mesh): 3 s on 16 vCPUs (Intel Xeon).", "Our DFT code, r²SCAN+SOC single point with band energies (2 atoms, 5×5×5 k-mesh, with a search for the band edges over many further k-points): 7 s on 4 vCPUs (Intel Xeon).", "Our DFT code, PBE-based global hybrid+SOC single point (2 atoms, 6×6×6 k-mesh): 13 s on 16 vCPUs (Intel Xeon)."]}}